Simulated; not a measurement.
{"formula": "DyPSeS3", "space_group": "P-1", "property": "orbital make-up of the electronic states", "method": {"name": "r²SCAN+rVV10, with Löwdin's projections of the states", "program": "our DFT code", "known_error": "In our tests on 61 crystals, our DFT code and VASP agreed within 0.05 eV on a centre and 1 point on a share nine times in ten, but another choice of orbitals often changes a share by 10 to 60% of itself, and typically moves a centre by 0.1 eV, or by 0.3 for an early metal's d and 0.7 for a metal's p."}, "notes": ["Our DFT code projects the states on free atoms' orbitals, made orthogonal by Löwdin's method, and our own script averages over energy, so counts and shares are approximate.", "A shell's centre is the mean energy of the middle 80% of its filled states, over all its element's atoms, and its marks are the means around their 10% and 90% points. Its count includes its share of the bonds, so a formally empty shell has one too.", "Energies are from the valence-band top, and states are counted down to −17 eV. A shell may have gaps between its marks, so its centre is a mean and needn't be a level. Weight in a distant band can pull a mark far out, and the centre too.", "The shares of the highest filled and the lowest empty state are means over any states that are degenerate with them. Those within 0.3 eV can differ, since a flatter band nearby can outweigh that state.", "The rest of the states lies in shells that aren't named, such as most elements' outer s, or in no orbital, as between the atoms. Most metals' empty p shells aren't projected on, so their neighbours' counts and shares take in part of that weight.", "The d shell of Dy is wide enough to take in part of the neighbours' states, so its weight in the filled states can be too high.", "These states are calculated without spin–orbit coupling, which would split Se 4p.", "The remaining notes are on the crystal's structure and ground state.", "Dy is calculated as trivalent, with its 4f electrons held in the core, so their moment and levels are left out. Its PAW file is pslibrary's, regenerated with an added f projector that was set by agreement with VASP.", "The gap in r²SCAN+rVV10 is usually too narrow, but the 4f levels that are left out, above all Pr's and Tb's, can really lie inside a wide gap, and make the real one narrower still."], "structure": {"cell": {"a": 6.445, "b": 6.676, "c": 6.895, "alpha": 85.75, "beta": 87.97, "gamma": 82.94}, "sites": [["Dy", "2i", 0.2099, 0.2005, 0.0648], ["P", "2i", 0.305, 0.7676, 0.7965], ["Se", "2i", 0.1131, 0.5225, 0.7507], ["S", "2i", 0.0916, 0.0202, 0.7403], ["S", "2i", 0.3838, 0.7725, 0.0845], ["S", "2i", 0.4387, 0.2488, 0.3764]], "relaxed_in": "r²SCAN+rVV10", "starting_structure": "a calculated one from the Open Quantum Materials Database"}, "values": {"filled_shells": {"Dy 5d": {"electrons_per_atom": 1.8, "centre_eV": null, "lower_mark_eV": null, "upper_mark_eV": -0.8}, "P 3p": {"electrons_per_atom": 2.8, "centre_eV": null, "lower_mark_eV": null, "upper_mark_eV": -4.2}, "Se 4p": {"electrons_per_atom": 4.4, "centre_eV": -1.95, "lower_mark_eV": -5.3, "upper_mark_eV": -0.5}, "S 3p": {"electrons_per_atom": 4.5, "centre_eV": -2.44, "lower_mark_eV": -5.6, "upper_mark_eV": -0.7}}, "shares_within_0.3_eV_of_the_valence_band_top_percent": {"S 3p": 48, "Se 4p": 44, "Dy 5d": 5, "P 3p": 1, "the rest": 3}, "shares_within_0.3_eV_of_the_conduction_band_bottom_percent": {"Dy 5d": 38, "S 3p": 19, "Se 4p": 12, "P 3p": 3, "the rest": 28}, "shares_of_the_highest_filled_state_percent": {"Se 4p": 55, "S 3p": 37, "Dy 5d": 5, "P 3p": 1, "the rest": 3}, "shares_of_the_lowest_empty_state_percent": {"Dy 5d": 39, "S 3p": 20, "Se 4p": 9, "P 3p": 2, "the rest": 31}}, "ground_state": {"method": "r²SCAN+rVV10", "program": "our DFT code", "energy_above_hull_meV_per_atom": 14, "magnetic_order_without_4f_moments": "none"}, "notes_on_the_results": {"notes": ["Part of Dy 5d lies far down, among the s bands, which pull its lower mark down to −12.1 eV, and can pull its centre too, which comes out at −3.41 eV, so neither is given as a value.", "Part of P 3p lies far down, among the s bands, which pull its lower mark down to −12.9 eV, and can pull its centre too, which comes out at −7.41 eV, so neither is given as a value."]}, "run_times": {"this_property": ["Our DFT code, r²SCAN+rVV10 single point with density of states (12 atoms, 4×4×4 k-mesh, 648-point k-mesh for the density of states): 45 s on 16 vCPUs (Intel Xeon)."]}}